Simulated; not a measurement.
{"formula": "Ta4FeGa", "space_group": "P4/mcc", "property": "relaxed structure and formation energy", "method": {"name": "r²SCAN", "program": "dft", "known_error": "On magnetic metals in our tests, it missed measured formation enthalpies by 0.08 eV per atom and volumes by 2% on average. Its competing phases and elements may have used any of our builds. Put on one zero, their energies agreed within 0.13 meV per atom in nine of ten, but about one magnetic run in fifty ended in another state."}, "notes": ["A learned potential took the relaxation's first steps, and DFT finished it. No distortion of lower symmetry was looked for, except any that an order of spins or orbitals brings, so the crystal may be unstable against one.", "The values with spin–orbit coupling rest on a further run, with no atom moved and the spins started along c. All the others leave it out.", "The hull is built from a list of measured and predicted phases of these elements, in the same method. Most of those were relaxed by a learned potential and then loosely by DFT, which in a few left the potential's cell as it was.", "In our tests the cohesive energies of 22 transition metals missed by 0.4 eV per atom on average, and a compound carries its elements' errors in proportion.", "The states at the Fermi level are averaged over about 0.1 eV.", "The formation energy is relative to bcc Ta, ferromagnetic bcc Fe and α-Ga.", "Our list of phases has no other structure of this formula, so none was compared.", "r²SCAN puts the magnetic metals Cr, Fe and Co too low in energy beside many of their compounds, so one that has been made can seem unstable, most of all where that element is among its competing phases. In our tests, the formation energies of CoSb, Co₂P, Zr₂Co, HfCo₂, FeGe, FeSi and Cr₃Si lay about 0.1 to 0.2 eV per atom above measured ones, but those of Pt's alloys with Cr or Fe (CrPt₃, FePt, FePt₃ and Fe₃Pt) lay about as far below.", "r²SCAN can give a metal moments that are too large, or that the real one lacks, and can choose the wrong order."], "values": {"formation_energy_eV_per_atom": -0.163, "energy_above_hull_meV_per_atom": 25, "cohesive_energy_eV_per_atom": 6.72, "band_gap_eV": 0.0, "states_at_fermi_level_per_eV_per_atom": 0.63, "unenhanced_sommerfeld_coefficient_mJ_per_K2_per_mol_of_atoms": 1.47, "density_g_per_cm3": 14.35, "volume_Å3_per_atom": 16.38, "magnetic_order": "antiferromagnetic", "kind_of_order_is_decided_in_this_method": true, "net_moment_μB_per_formula_unit": 0.0, "formation_energy_with_spin_orbit_eV_per_atom": -0.172, "band_gap_with_spin_orbit_eV": 0.0, "states_at_fermi_level_with_spin_orbit_per_eV_per_atom": 0.65, "dimensions_of_bonding": 3, "is_polar": false, "nearest_neighbours_Å": {"Fe–Fe": 2.5, "Ga–Ga": 2.5, "Ta–Fe": 2.6}, "neighbours": {"Ta": "2 Fe at 2.60 Å, 2 Ga at 2.75 Å and 11 Ta at 2.81 to 3.47 Å", "Fe": "2 Fe at 2.50 Å and 8 Ta at 2.60 Å", "Ga": "2 Ga at 2.50 Å (180° apart) and 8 Ta at 2.75 Å"}, "lowest_mixture_of_other_formulas": [{"formula": "Ta2Ga", "space_group": "I4/mcm", "share_of_atoms": 0.5, "formation_energy_eV_per_atom": -0.308, "structure_is_from": "OQMD"}, {"formula": "Ta7Fe6", "space_group": "R-3m", "share_of_atoms": 0.361, "formation_energy_eV_per_atom": -0.089, "structure_is_from": "the Materials Project"}, {"formula": "Ta", "space_group": "P-42_1m", "share_of_atoms": 0.139, "formation_energy_eV_per_atom": -0.01, "lies_below_the_elements_reference": true, "structure_is_from": "the Materials Project"}], "energy_above_that_mixture_meV_per_atom": 25}, "structure": {"cell": {"a": 6.273, "c": 4.993}, "sites": [["Ta", "8m", 0.1476, 0.3316, 0], ["Fe", "2a", 0, 0, 0.25], ["Ga", "2c", 0.5, 0.5, 0.25]], "relaxed_in": "r²SCAN", "before_relaxation": {"source": "a calculated one, made by putting other elements into a structure from the Materials Project or the Crystallography Open Database and relaxing it with the learned potential PET-OMat", "space_group": "P4/mcc", "cell": {"a": 6.245, "c": 5.089}, "sites": [["Ta", "8m", 0.1457, 0.327, 0], ["Fe", "2a", 0, 0, 0.25], ["Ga", "2c", 0.5, 0.5, 0.25]]}}, "notes_on_the_results": {"notes": ["The relaxed crystal is itself among the listed phases, one from OQMD."]}, "run_times": {"relaxation_and_ground_state": ["The learned potential PET-OMat, first guess at the structure, which DFT may not use (12 atoms): 9 s on 4 vCPUs (AMD EPYC).", "r²SCAN single point, 23 runs: from 11 s (12 atoms, 250 k-points, spin-polarised, light settings) to 4.4 min (24 atoms, 128 k-points, spin-polarised, light settings) on 4 vCPUs, summing to 35 min.", "r²SCAN single point, 2 runs (24 atoms, 128 k-points, spin-polarised, light settings): 52 s to 2.2 min each on 16 vCPUs.", "r²SCAN relaxation, 5 runs (spin-polarised): from 21 s (12 atoms, 180 k-points, 3 steps) to 1.9 min (24 atoms, 90 k-points, 7 steps) on 4 vCPUs, summing to 4.3 min.", "r²SCAN relaxation (12 atoms, 180 k-points, spin-polarised, 5 steps): 4 s on one H100 GPU.", "r²SCAN relaxation (24 atoms, 80 k-points, spin-polarised, 6 steps): 28 s on 16 vCPUs (AMD EPYC).", "r²SCAN single point, 4 runs (spin-polarised, light settings): from 1.9 min to 7.8 min (both of those: 12 atoms, 250 k-points) on 4 vCPUs (Intel Xeon), summing to 14 min.", "r²SCAN single point (24 atoms, 128 k-points, spin-polarised, light settings): 63 s on 16 vCPUs (AMD EPYC).", "r²SCAN single point with band energies (24 atoms, 250 k-points, bands at 69 k-points, spin-polarised): 2.5 min on 4 vCPUs (Intel Xeon 6975P-C).", "r²SCAN single point with density of states (24 atoms, 54 k-points, 432-point k-mesh for the density of states, spin-polarised): 84 s on 4 vCPUs (Intel Xeon 6975P-C).", "r²SCAN+SOC single point with density of states (24 atoms, 54 k-points, 432-point k-mesh for the density of states): 30 s on one H100 GPU.", "Together these used 5.1 vCPU-hours and 34 s of an H100."]}}